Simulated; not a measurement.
{"formula": "BaMg2FeH8", "space_group": "P-3m1", "property": "spin–orbit splittings at the band edges", "method": {"name": "r²SCAN with spin–orbit coupling", "program": "dft", "known_error": "In our tests on 11 semiconductors with no atom heavier than tellurium, r²SCAN's split-off energies were typically 5% under the measured ones (in Carrier and Wei, arXiv:cond-mat/0403409), while its gaps are usually too narrow, and its spin splittings have had only one test against measurement (Sakano et al., arXiv:1205.3005)."}, "notes": ["The bands, and so the gap, were made self-consistent with spin–orbit coupling, with no atom moved.", "The crystal has an inversion, which with time reversal keeps every level twofold, so no band's spins are split.", "The remaining notes are on the crystal's structure and ground state.", "The gap in r²SCAN is typically 20 to 30% too narrow, by our tests."], "structure": {"cell": {"a": 4.533, "c": 6.911}, "sites": [["Ba", "1a", 0, 0, 0], ["Mg", "2d", "1/3", "2/3", 0.389], ["Fe", "1b", 0, 0, 0.5], ["H", "2d", "1/3", "2/3", 0.1125], ["H", "6i", 0.1598, 0.8402, 0.6353]], "relaxed_in": "r²SCAN", "starting_structure": "a calculated one from the Materials Project"}, "values": {"r²SCAN_gap_without_the_coupling_eV": 1.92, "r²SCAN_gap_with_the_coupling_eV": 1.92, "valence_top_at": "L", "conduction_bottom_at": "M", "valence_spin_splitting_meV": 0, "valence_spin_splitting_coefficient_α_eV_Å": 0, "conduction_spin_splitting_meV": 0, "conduction_spin_splitting_coefficient_α_eV_Å": 0}, "ground_state": {"method": "r²SCAN", "program": "dft", "energy_above_hull_meV_per_atom": 0, "magnetic_order": "none"}, "notes_on_the_results": {"notes": ["Without the coupling, neither edge is a threefold level that lies clear of the other bands, so no split-off energy is given."]}, "run_times": {"this_property": ["r²SCAN+SOC single point with band energies (12 atoms, 100 k-points, with a search for the band edges over many further k-points): 7 s on 16 vCPUs (AMD EPYC)."]}}